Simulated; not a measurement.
{"formula": "BaPtSi", "space_group": "P2_13", "property": "core-level shift in X-ray photoemission", "of": {"line": "Si 2p", "reference": "silicon, in space group 227"}, "method": {"name": "r²SCAN without spin–orbit coupling, with a core electron lifted to the Fermi level on one atom in a supercell of 24 atoms, and the valence electrons relaxed (ΔSCF). Our own script subtracts the reference crystal's result", "program": "VASP 6.6.1, with our DFT code and pydefect 0.10.1 for a charged supercell's images", "known_error": "In our tests on 43 lines of metals it missed the measured shifts by 0.3 eV on average, and Pd's and Pt's in intermetallics were about 0.6 too high."}, "notes": ["The reference is counted from its valence band's top, so the shift is higher than it would be from its Fermi level, by up to its gap. The reference's hole is corrected for its periodic images, and that is subtracted with it.", "A positive shift is a higher binding energy than the reference's. The initial-state part is from the level's depth in the ground state, and the screening part is positive where the hole is screened less well than in the reference. Satellites, vibrations and surfaces are left out.", "The level's depth is from the crystal's own cell, and the screening part from two runs of the supercell with the same settings, with the hole and without. There the hole's atom is a species of its own, and the others may have softer PAW files.", "The reference was calculated at its measured structure."], "structure": {"cell": {"a": 6.677}, "sites": [["Ba", "4a", 0.3634, 0.3634, 0.3634], ["Pt", "4a", 0.0944, 0.0944, 0.0944], ["Si", "4a", 0.6528, 0.6528, 0.6528]], "relaxed_in": "r²SCAN", "starting_structure": "a calculated one from the Materials Project"}, "values": {"binding_energy_from_the_fermi_level_eV": 98.52, "binding_energy_shift_eV": -0.27, "initial_state_part_eV": 0.15, "screening_part_eV": -0.42, "counted_from": "the Fermi level", "reference_counted_from": "the valence band's top"}, "ground_state": {"method": "r²SCAN", "program": "our DFT code", "energy_above_hull_meV_per_atom": 0, "magnetic_order": "none"}, "run_times": {"this_property": ["Our DFT code, r²SCAN DFPT permittivity and Born charges with their ground state (2 atoms, 9×9×9 k-mesh, further k-points of its own for the field's response): 3 s on 4 vCPUs (AMD EPYC).", "pydefect, image-charge correction: 2 s on 4 vCPUs (AMD EPYC).", "Its runs, timed or not, include those on its reference."]}}